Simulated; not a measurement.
{"formula": "GeTe", "space_group": "Pmmn", "property": "orbital make-up of the electronic states", "method": {"name": "r²SCAN+rVV10, with Löwdin's projections of the states", "program": "our DFT code", "known_error": "In our tests on 61 crystals, our DFT code and VASP agreed within 0.05 eV on a centre and 1 point on a share nine times in ten, but another choice of orbitals often changes a share by 10 to 60% of itself, and typically moves a centre by 0.1 eV, or by 0.3 for an early metal's d and 0.7 for a metal's p."}, "notes": ["Our DFT code projects the states on free atoms' orbitals, made orthogonal by Löwdin's method, and our own script averages over energy, so counts and shares are approximate.", "A shell's centre is the mean energy of the middle 80% of its filled states, over all its element's atoms, and its marks are the means around their 10% and 90% points. Its count includes its share of the bonds, so a formally empty shell has one too.", "Energies are from the valence-band top, and states are counted down to −17 eV. A shell may have gaps between its marks, so its centre is a mean and needn't be a level. Weight in a distant band can pull a mark far out, and the centre too.", "The shares of the highest filled and the lowest empty state are means over any states that are degenerate with them. Those within 0.3 eV can differ, since a flatter band nearby can outweigh that state.", "The rest of the states lies in shells that aren't named, such as most elements' outer s, or in no orbital, as between the atoms.", "These states are calculated without spin–orbit coupling, which would split Te 5p."], "caution": "The crystal's structure or ground state is in some doubt; see the notes after the results.", "structure": {"origin_choice": 2, "cell": {"a": 4.188, "b": 5.954, "c": 4.285}, "sites": [["Ge", "2a", 0.25, 0.25, 0.1928], ["Te", "2b", 0.25, 0.75, 0.2515]], "relaxed_in": "r²SCAN+rVV10", "starting_structure": "a calculated one from the Alexandria database"}, "values": {"filled_shells": {"Ge 4s": {"electrons_per_atom": 1.9, "centre_eV": -7.69, "lower_mark_eV": -11.4, "upper_mark_eV": -1.6}, "Ge 4p": {"electrons_per_atom": 2.2, "centre_eV": null, "lower_mark_eV": null, "upper_mark_eV": -1.5}, "Te 5s": {"electrons_per_atom": 1.8, "centre_eV": -11.62, "lower_mark_eV": -13.1, "upper_mark_eV": -6.8}, "Te 5p": {"electrons_per_atom": 4.1, "centre_eV": -3.29, "lower_mark_eV": -7.4, "upper_mark_eV": -1.1}}, "shares_within_0.3_eV_of_the_valence_band_top_percent": {"Te 5p": 57, "Ge 4s": 27, "Ge 4p": 11, "Te 5s": 2, "the rest": 3}, "shares_within_0.3_eV_of_the_conduction_band_bottom_percent": {"Ge 4p": 85, "Te 5p": 7, "Te 5s": 3, "Ge 4s": 1, "the rest": 4}, "shares_of_the_highest_filled_state_percent": {"Te 5p": 60, "Ge 4s": 36, "Te 5s": 1, "the rest": 3}, "shares_of_the_lowest_empty_state_percent": {"Ge 4p": 96, "Te 5s": 1, "the rest": 3}}, "ground_state": {"method": "r²SCAN+rVV10", "program": "our DFT code", "energy_above_hull_meV_per_atom": 46, "magnetic_order": "none"}, "notes_on_the_results": {"notes": ["Part of Ge 4p lies far down, among the s bands, which pull its lower mark down to −10.9 eV, and can pull its centre too, which comes out at −4.10 eV, so neither is given as a value.", "The remaining notes are on the crystal's structure and ground state.", "The crystal lies 46 meV per atom above another structure of this formula, one from Alexandria in space group R-3m, whose strongest bonds, judged by their lengths, form layers.", "Another structure of this formula, one from the Materials Project in space group R3m, lies 21 meV per atom below the crystal.", "In r²SCAN+rVV10, a gap as narrow as this crystal's is often half the real one, or less."]}, "run_times": {"this_property": ["Our DFT code, r²SCAN+rVV10 single point with density of states (4 atoms, 245 k-points, 1,690-point k-mesh for the density of states): 10 s on 16 vCPUs (AMD EPYC)."]}}